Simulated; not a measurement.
{"formula": "Zn2MnF6", "space_group": "R3", "property": "Bader charges", "method": {"name": "r²SCAN+U (U = 1.7 eV on Mn), with Bader's analysis of the density", "program": "our DFT code", "known_error": "In our tests on over 100 crystals, our DFT code's and VASP's mean charges of an element differed by 0.01 e in the median, and by about 0.3 e at most, in perchlorates, where our DFT code's match a calculation with all the electrons."}, "notes": ["A Bader charge is not an oxidation state: in a salt it's usually smaller, and in an alloy it also counts how the atoms share the space.", "Our own script averages the atoms' charges, and gives any maximum of the density on a bond between two like atoms of a non-metal or metalloid to those atoms.", "The remaining notes are on the crystal's structure and ground state.", "In our tests on five chlorides and bromides, the gap in r²SCAN with a U was up to 1.5 eV too narrow. We have tested no fluoride, whose gap may be several eV too narrow.", "r²SCAN+U can choose the wrong magnetic order, or give one to a crystal that really has none."], "caution": "The crystal's structure or ground state is in some doubt; see the notes after the results.", "structure": {"cell": {"a": 5.349, "c": 14.078}, "sites": [["Zn", "3a", 0, 0, 0], ["Zn", "3a", 0, 0, 0.2011], ["Mn", "3a", 0, 0, 0.5043], ["F", "9b", 0.0091, 0.3403, 0.5936], ["F", "9b", 0.0344, 0.6314, 0.7667]], "relaxed_in": "r²SCAN+U (U = 1.7 eV on Mn)", "starting_structure": "a calculated one from the Alexandria database"}, "values": {"mean_charges_e": {"Zn": 1.52, "Mn": 1.66, "F": -0.78}, "mean_basin_volumes_Å3": {"Zn": 8.8, "Mn": 10.2, "F": 14.5}}, "ground_state": {"method": "r²SCAN+U", "program": "our DFT code", "energy_above_hull_meV_per_atom": 69, "magnetic_order": "ferromagnetic", "kind_of_order_is_decided_in_this_method": false}, "notes_on_the_results": {"notes": ["The remaining notes are on the crystal's structure and ground state.", "The magnetic order is undecided, since the lowest states are too close to rank with confidence.", "The gap depends on the order: in r²SCAN+U and on the same k-points, another state, with opposed spins and no net moment, has a gap that is 0.17 eV wider."]}, "run_times": {"this_property": ["Our DFT code, r²SCAN+U single point with Bader charges (9 atoms, 400 k-points, spin-polarised): 67 s on 4 vCPUs (AMD EPYC)."]}}